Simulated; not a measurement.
{"formula": "Sn2SiS4", "space_group": "P2_1/m", "property": "Bader charges", "method": {"name": "r²SCAN+rVV10, with Bader's analysis of the density", "program": "our DFT code", "known_error": "In our tests on over 100 crystals, our DFT code's and VASP's mean charges of an element differed by 0.01 e in the median, and by about 0.3 e at most, in perchlorates, where our DFT code's match a calculation with all the electrons."}, "notes": ["A Bader charge is not an oxidation state: in a salt it's usually smaller, and in an alloy it also counts how the atoms share the space.", "Our own script averages the atoms' charges, and gives any maximum of the density on a bond between two like atoms of a non-metal or metalloid to those atoms.", "The values leave out spin–orbit coupling.", "The remaining notes are on the crystal's structure and ground state.", "The gap in r²SCAN+rVV10 is typically 20 to 30% too narrow, by our tests."], "values": {"mean_charges_e": {"Sn": 1.12, "Si": 2.7, "S": -1.23}, "mean_basin_volumes_Å3": {"Sn": 24.4, "Si": 5.4, "S": 28.6}}, "structure": {"cell": {"a": 6.469, "b": 6.467, "c": 8.482, "beta": 107.96}, "sites": [["Sn", "2e", 0.2197, 0.25, 0.4392], ["Sn", "2e", 0.2707, 0.25, 0.9376], ["Si", "2e", 0.6928, 0.25, 0.2803], ["S", "2e", 0.86, 0.25, 0.539], ["S", "2e", 0.9292, 0.25, 0.1537], ["S", "4f", 0.4761, 0.502, 0.2056]], "relaxed_in": "r²SCAN+rVV10", "starting_structure": "a calculated one from the Alexandria database"}, "ground_state": {"method": "r²SCAN+rVV10", "program": "our DFT code", "energy_above_hull_meV_per_atom": 30, "magnetic_order": "none"}, "notes_on_the_results": {"notes": ["The remaining notes are on the crystal's structure and ground state.", "Another structure of this formula, one built by analogy with a form of Pb₂SiSe₄, in space group P2_1/c, lies 26 meV per atom below the crystal."]}, "run_times": {"this_property": ["Our DFT code, r²SCAN+rVV10 single point with Bader charges (14 atoms, 120 k-points): 15 s on 16 vCPUs (AMD EPYC)."]}}